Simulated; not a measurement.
{"material": "amorphous Ga₂O₃ on monolayer MoTe₂", "family": "amorphous insulators on monolayer channels", "design": {"channel": "MoTe2", "host": "Ga", "guest": null, "share": 0.2, "nitrogen": 0}, "what": "one periodic stack of amorphous Ga₂O₃ and monolayer MoTe₂, with two interfaces", "formula": "Ga68Mo12H8O106Te24", "method": "A stack is periodic, with one perfect trigonal prismatic sheet of 12 formula units between the two faces of a film of the insulator. The film was melted and quenched alone by the learned potential PET-MAD, with every mass set to 25 u, and four hydrogens on each face, which extra anions balance (two H₂O in an oxide). Restraints kept it within 21 Å, the anions apart, and each hydrogen on an anion near its face. That potential, with D3's dispersion, laid the sheet on the film and set the stack's height. Then r²SCAN+rVV10 relaxed its atoms for up to about eight steps at Γ, and r²SCAN at one other k-point lined up the sheet and the film's middle by the potentials at their atoms. The insulator's edges are medians over 6 cells of the glass alone, which PET-MAD quenched and r²SCAN relaxed. They are from PBE0 with 1/ε∞ of exact exchange, in one snapshot of PET-MAD's zero-point and 300 K vibrations. The sheet is cut from the 2H crystal, as r²SCAN+rVV10 relaxes that. Its edges are the free sheet's in HSE06, each moved as spin–orbit coupling moves r²SCAN's. The code is our DFT code, but for the crystal, the spin–orbit shifts and the glass's ε∞, which are VASP's.", "check_against_measurements": {"summary": "This method failed its check, against 20 barriers for holes by photoemission on MoS₂ and WS₂ of one or more layers. A change of insulator was 1.31 eV off (root mean square), where 0.5 was allowed and predicting no change gives 1.28. The values were 1.0 eV off, and the worst, one each of TiO₂ and ZnO, 2.5 eV. Three changes of channel on silica were 0.95 eV off, against 0.57. Six conduction edges by internal photoemission were from 0.4 eV too low to 1.4 eV too high. These figures are from before hydrogen was tethered to the anions in the melt. The channel's gap, which the barrier for electrons subtracts, is unchecked, as are the density, the permittivity and the bonds.", "properties": {}}, "caveats": ["The barriers rest on the dipoles of the film's faces, which the potential and the assumed amount of hydrogen set, and the standard errors leave that out. The potential feels no long-range field, and nothing keeps a film unpolarised. So a stack's barriers are for the film's middle, between faces whose own can differ by 2 eV. An insulator that is grown on a sheet may meet it quite differently, and its screening of the sheet's gap isn't included.", "A stack has a gap if r²SCAN gives it over 0.3 eV at its one k-point. The others are averaged in, and the mean is unsound if they are the majority.", "By our own rule, a cell is partly crystallised if its cations' strongest Bragg peak is over half a perfect crystal's. Glassy ones have 0.15 to 0.4 of it, and some lie between.", "The hybrid's gaps of these glasses can miss those of real films by about 2 eV either way. Silica's is 9.9 eV against a measured 8.9 (Afanas'ev and Stesmans, 2000).", "The quick quench leaves defects in some films, such as molecules of water, or silicon with under four anions."], "this_stack": {"electron_barrier_ev": 0.122, "hole_barrier_ev": 3.191, "r2scan_gap_at_one_k_point_ev": 1.276}, "mean_of_all_stacks": {"electron_barrier_ev": -0.324, "hole_barrier_ev": 3.636, "percent_with_a_gap": 93.333}, "partly_crystallised": false, "strongest_bragg_peak_of_the_cations": 0.18, "closest_pair_across_without_hydrogen": {"atoms": "Te–O", "angstrom": 3.01}, "hydrogens_on_no_anion": 0, "quench_ps": 15.9, "structure_from_learned_potential": {"lattice_angstrom": [[12.271, 0.0, 0.0], [-6.135, 10.627, 0.0], [0.0, 0.0, 26.503]], "sites_fractional": [["Mo", 0.1526, 0.658, 0.0615], ["Te", 0.8199, 0.3235, 0.9941], ["Te", 0.82, 0.3239, 0.1294], ["Mo", 0.3191, 0.9898, 0.0614], ["Te", 0.9861, 0.6584, 0.9936], ["Te", 0.9866, 0.657, 0.1301], ["Mo", 0.1528, 0.155, 0.0617], ["Te", 0.8164, 0.8241, 0.9975], ["Te", 0.8198, 0.8227, 0.1314], ["Mo", 0.3203, 0.4898, 0.0616], ["Te", 0.9838, 0.1528, 0.9954], ["Te", 0.9891, 0.1586, 0.1307], ["Mo", 0.4857, 0.8229, 0.0621], ["Te", 0.1534, 0.4907, 0.994], ["Te", 0.1542, 0.4913, 0.1286], ["Mo", 0.4867, 0.323, 0.0608], ["Te", 0.1514, 0.9882, 0.9934], ["Te", 0.1539, 0.9902, 0.1301], ["Mo", 0.6514, 0.6563, 0.0634], ["Te", 0.3186, 0.3221, 0.9936], ["Te", 0.3207, 0.3213, 0.1281], ["Mo", 0.8188, 0.9905, 0.0646], ["Te", 0.487, 0.6565, 0.9941], ["Te", 0.4846, 0.6562, 0.1301], ["Mo", 0.6529, 0.1567, 0.0619], ["Te", 0.3197, 0.8229, 0.9936], ["Te", 0.3186, 0.8239, 0.1296], ["Mo", 0.8208, 0.4913, 0.0618], ["Te", 0.4865, 0.1559, 0.9932], ["Te", 0.4856, 0.1567, 0.1291], ["Mo", 0.9864, 0.8236, 0.0626], ["Te", 0.6539, 0.4923, 0.994], ["Te", 0.6526, 0.4884, 0.1298], ["Mo", 0.9866, 0.3232, 0.062], ["Te", 0.654, 0.9893, 0.9948], ["Te", 0.6505, 0.99, 0.1308], ["Ga", 0.6746, 0.6959, 0.8032], ["O", 0.8366, 0.3769, 0.5141], ["Ga", 0.2038, 0.4843, 0.4485], ["O", 0.635, 0.7946, 0.6519], ["O", 0.8243, 0.9856, 0.3844], ["O", 0.1295, 0.2181, 0.8053], ["O", 0.27, 0.0753, 0.8156], ["O", 0.6966, 0.5025, 0.3236], ["Ga", 0.4557, 0.8511, 0.4034], ["Ga", 0.7485, 0.088, 0.3759], ["Ga", 0.9811, 0.0978, 0.3594], ["O", 0.7898, 0.9484, 0.5651], ["O", 0.5264, 0.89, 0.8349], ["Ga", 0.5838, 0.6505, 0.6098], ["O", 0.9444, 0.2324, 0.3646], ["O", 0.1254, 0.2753, 0.6886], ["Ga", 0.2232, 0.8992, 0.3933], ["O", 0.4636, 0.0351, 0.6124], ["O", 0.5645, 0.0043, 0.3723], ["O", 0.7074, 0.7611, 0.4807], ["O", 0.4434, 0.5975, 0.4465], ["Ga", 0.152, 0.6586, 0.6005], ["Ga", 0.9747, 0.673, 0.4065], ["O", 0.1436, 0.1532, 0.3664], ["O", 0.9632, 0.6221, 0.2617], ["O", 0.616, 0.2629, 0.6643], ["O", 0.7993, 0.6491, 0.8179], ["O", 0.4868, 0.6956, 0.7474], ["O", 0.7929, 0.571, 0.5304], ["O", 0.2249, 0.4148, 0.5101], ["O", 0.0417, 0.5881, 0.7544], ["O", 0.0441, 0.3634, 0.7889], ["Ga", 0.6105, 0.1836, 0.5939], ["Ga", 0.5326, 0.3784, 0.3516], ["Ga", 0.3112, 0.9571, 0.5731], ["Ga", 0.4327, 0.3894, 0.6359], ["O", 0.9331, 0.9211, 0.6655], ["O", 0.8247, 0.5327, 0.7136], ["O", 0.4291, 0.7298, 0.3592], ["Ga", 0.6247, 0.439, 0.5415], ["O", 0.2671, 0.6323, 0.4922], ["Ga", 0.4365, 0.7301, 0.8119], ["Ga", 0.0424, 0.902, 0.6184], ["O", 0.5504, 0.8715, 0.4615], ["O", 0.9928, 0.9192, 0.802], ["O", 0.3387, 0.4402, 0.7749], ["O", 0.0031, 0.3679, 0.2366], ["Ga", 0.9439, 0.2489, 0.2921], ["O", 0.8637, 0.3158, 0.7073], ["O", 0.5343, 0.6449, 0.8429], ["O", 0.9153, 0.087, 0.7346], ["O", 0.0908, 0.7734, 0.3573], ["Ga", 0.0924, 0.0035, 0.4935], ["O", 0.9097, 0.1869, 0.5208], ["O", 0.3291, 0.4696, 0.219], ["O", 0.7814, 0.2407, 0.6089], ["Ga", 0.0225, 0.7792, 0.2883], ["Ga", 0.7365, 0.5022, 0.775], ["Ga", 0.9512, 0.7755, 0.8443], ["Ga", 0.2356, 0.7638, 0.4931], ["O", 0.3865, 0.2446, 0.4372], ["Ga", 0.5424, 0.8199, 0.6992], ["Ga", 0.0163, 0.5156, 0.2692], ["O", 0.1203, 0.0917, 0.6217], ["O", 0.1382, 0.1662, 0.5203], ["Ga", 0.3918, 0.4889, 0.8424], ["O", 0.2932, 0.0838, 0.5349], ["O", 0.3136, 0.5873, 0.8555], ["O", 0.6121, 0.9969, 0.6977], ["O", 0.7608, 0.7341, 0.59], ["O", 0.489, 0.6568, 0.5528], ["O", 0.7603, 0.1397, 0.3058], ["Ga", 0.5217, 0.1244, 0.3918], ["Ga", 0.7963, 0.9075, 0.6327], ["Ga", 0.0036, 0.2357, 0.8369], ["Ga", 0.2444, 0.1938, 0.5761], ["Ga", 0.0805, 0.2777, 0.5352], ["O", 0.3753, 0.2175, 0.6215], ["Ga", 0.7998, 0.834, 0.4207], ["O", 0.1922, 0.5812, 0.2759], ["O", 0.285, 0.3651, 0.6], ["O", 0.211, 0.9403, 0.6314], ["O", 0.5973, 0.495, 0.6034], ["O", 0.3661, 0.344, 0.8695], ["O", 0.0204, 0.3807, 0.4511], ["Ga", 0.1441, 0.7266, 0.795], ["O", 0.5736, 0.2692, 0.5456], ["Ga", 0.1483, 0.9763, 0.7698], ["O", 0.3742, 0.5156, 0.3284], ["Ga", 0.5398, 0.0014, 0.4969], ["Ga", 0.0017, 0.6759, 0.7008], ["O", 0.9082, 0.8286, 0.9008], ["Ga", 0.1809, 0.4112, 0.6403], ["Ga", 0.2768, 0.1396, 0.3899], ["Ga", 0.2708, 0.0894, 0.6669], ["O", 0.8906, 0.4958, 0.4006], ["O", 0.6673, 0.7364, 0.3667], ["O", 0.5362, 0.4864, 0.3985], ["O", 0.1562, 0.9014, 0.2554], ["O", 0.3893, 0.8105, 0.6808], ["Ga", 0.5464, 0.7266, 0.4891], ["O", 0.4745, 0.3897, 0.509], ["Ga", 0.7765, 0.4175, 0.3483], ["O", 0.8825, 0.7916, 0.297], ["Ga", 0.2573, 0.3398, 0.3468], ["Ga", 0.8918, 0.9843, 0.7882], ["Ga", 0.4374, 0.2016, 0.4975], ["Ga", 0.4704, 0.5252, 0.7278], ["Ga", 0.5004, 0.6175, 0.3781], ["Ga", 0.2534, 0.6647, 0.71], ["O", 0.8514, 0.714, 0.4014], ["O", 0.6019, 0.3158, 0.7738], ["O", 0.3832, 0.9047, 0.5218], ["O", 0.8626, 0.0742, 0.8411], ["O", 0.0492, 0.6814, 0.4678], ["Ga", 0.9437, 0.4204, 0.7634], ["O", 0.1806, 0.7867, 0.558], ["O", 0.368, 0.2771, 0.3349], ["O", 0.1127, 0.8197, 0.7446], ["O", 0.7454, 0.1865, 0.4264], ["O", 0.2156, 0.5009, 0.7033], ["O", 0.6538, 0.0848, 0.5447], ["Ga", 0.9913, 0.4075, 0.385], ["O", 0.1756, 0.9911, 0.4354], ["O", 0.7303, 0.1362, 0.7743], ["O", 0.2611, 0.3822, 0.4155], ["Ga", 0.2804, 0.5992, 0.3348], ["Ga", 0.7928, 0.1288, 0.7076], ["O", 0.6231, 0.5646, 0.757], ["O", 0.6125, 0.2815, 0.3608], ["O", 0.3951, 0.0802, 0.7105], ["O", 0.5025, 0.1113, 0.4606], ["Ga", 0.6862, 0.0089, 0.8239], ["Ga", 0.1722, 0.3593, 0.7497], ["O", 0.9088, 0.3987, 0.3198], ["Ga", 0.033, 0.0995, 0.6825], ["O", 0.0409, 0.3376, 0.5947], ["Ga", 0.8388, 0.8516, 0.5285], ["Ga", 0.911, 0.3858, 0.581], ["Ga", 0.8006, 0.1056, 0.5767], ["O", 0.2497, 0.5798, 0.606], ["Ga", 0.2667, 0.2138, 0.83], ["O", 0.0413, 0.3188, 0.8962], ["O", 0.3527, 0.0474, 0.3654], ["Ga", 0.7664, 0.6768, 0.3381], ["Ga", 0.8583, 0.2661, 0.4755], ["O", 0.1299, 0.663, 0.6676], ["O", 0.8376, 0.0793, 0.6451], ["O", 0.1361, 0.3319, 0.3027], ["O", 0.8305, 0.4727, 0.6151], ["O", 0.9294, 0.9365, 0.4672], ["Ga", 0.4589, 0.9871, 0.6787], ["O", 0.9561, 0.0957, 0.2869], ["O", 0.1617, 0.0781, 0.7173], ["Ga", 0.1807, 0.4316, 0.2463], ["Ga", 0.3125, 0.561, 0.5472], ["O", 0.0048, 0.8889, 0.5489], ["Ga", 0.5082, 0.2541, 0.7154], ["O", 0.1614, 0.5373, 0.3849], ["O", 0.6534, 0.1449, 0.8623], ["O", 0.7265, 0.8618, 0.7899], ["Ga", 0.7792, 0.3858, 0.6739], ["O", 0.0294, 0.5455, 0.5585], ["Ga", 0.9288, 0.5523, 0.5076], ["O", 0.2875, 0.7229, 0.7783], ["O", 0.3, 0.8246, 0.4255], ["Ga", 0.6898, 0.247, 0.8049], ["O", 0.0818, 0.7486, 0.8519], ["O", 0.822, 0.4117, 0.8079], ["O", 0.4607, 0.5516, 0.6589], ["O", 0.9616, 0.7272, 0.6391], ["Ga", 0.8208, 0.6197, 0.6016], ["Ga", 0.4107, 0.4136, 0.4493], ["O", 0.443, 0.3565, 0.7045], ["H", 0.8828, 0.0175, 0.277], ["H", 0.1763, 0.984, 0.2664], ["H", 0.6881, 0.0934, 0.2845], ["H", 0.3835, 0.4907, 0.2483], ["H", 0.9665, 0.3106, 0.9116], ["H", 0.9347, 0.9164, 0.8972], ["H", 0.5655, 0.0961, 0.8713], ["H", 0.2257, 0.549, 0.8466]]}, "structure_after_r2scan": {"lattice_angstrom": [[12.271, 0.0, 0.0], [-6.135, 10.627, 0.0], [0.0, 0.0, 26.503]], "sites_fractional": [["Mo", 0.1705, 0.5694, 0.0582], ["Te", 0.8322, 0.2301, 0.9909], ["Te", 0.8352, 0.233, 0.1269], ["Mo", 0.337, 0.9004, 0.059], ["Te", 0.0041, 0.5678, 0.9901], ["Te", 0.0039, 0.5675, 0.1264], ["Mo", 0.1709, 0.0697, 0.0587], ["Te", 0.8398, 0.7355, 0.9902], ["Te", 0.8372, 0.7342, 0.1264], ["Mo", 0.3422, 0.402, 0.0585], ["Te", 0.0039, 0.0673, 0.99], ["Te", 0.0032, 0.0676, 0.1267], ["Mo", 0.5028, 0.7319, 0.0582], ["Te", 0.1725, 0.4007, 0.9914], ["Te", 0.1699, 0.3991, 0.1233], ["Mo", 0.502, 0.2326, 0.0589], ["Te", 0.1709, 0.9019, 0.991], ["Te", 0.1701, 0.9017, 0.1266], ["Mo", 0.672, 0.5695, 0.0573], ["Te", 0.3377, 0.2341, 0.9903], ["Te", 0.3378, 0.2355, 0.1273], ["Mo", 0.8384, 0.9011, 0.0584], ["Te", 0.5044, 0.5677, 0.989], ["Te", 0.5083, 0.5684, 0.1261], ["Mo", 0.6678, 0.0671, 0.0593], ["Te", 0.3371, 0.7348, 0.9904], ["Te", 0.3373, 0.7332, 0.1267], ["Mo", 0.8384, 0.4003, 0.0583], ["Te", 0.5018, 0.0662, 0.9911], ["Te", 0.5019, 0.0669, 0.1274], ["Mo", 0.0039, 0.734, 0.0587], ["Te", 0.6701, 0.3996, 0.9906], ["Te", 0.6713, 0.4021, 0.1255], ["Mo", 0.9997, 0.2309, 0.0581], ["Te", 0.6698, 0.9013, 0.991], ["Te", 0.6698, 0.8995, 0.1261], ["Ga", 0.6716, 0.7155, 0.808], ["O", 0.8425, 0.3991, 0.5149], ["Ga", 0.2068, 0.5023, 0.4488], ["O", 0.6317, 0.8124, 0.6557], ["O", 0.8271, 0.0048, 0.3859], ["O", 0.1155, 0.2306, 0.8043], ["O", 0.2595, 0.0981, 0.8148], ["O", 0.7003, 0.5227, 0.3249], ["Ga", 0.4585, 0.8696, 0.4047], ["Ga", 0.7551, 0.1095, 0.3749], ["Ga", 0.9843, 0.1127, 0.3598], ["O", 0.7861, 0.9634, 0.5659], ["O", 0.5235, 0.9066, 0.8316], ["Ga", 0.5783, 0.6683, 0.6139], ["O", 0.9529, 0.2507, 0.3632], ["O", 0.1223, 0.2941, 0.6887], ["Ga", 0.2276, 0.9186, 0.395], ["O", 0.4624, 0.0509, 0.6148], ["O", 0.571, 0.0241, 0.3751], ["O", 0.707, 0.7784, 0.482], ["O", 0.4441, 0.6153, 0.4478], ["Ga", 0.1533, 0.6787, 0.6055], ["Ga", 0.9772, 0.6908, 0.4092], ["O", 0.1471, 0.1712, 0.368], ["O", 0.9653, 0.6402, 0.2688], ["O", 0.6123, 0.2786, 0.6658], ["O", 0.7981, 0.6635, 0.8104], ["O", 0.4508, 0.697, 0.7481], ["O", 0.7917, 0.5916, 0.5325], ["O", 0.225, 0.4319, 0.5108], ["O", 0.0276, 0.6114, 0.7583], ["O", 0.0292, 0.3741, 0.7889], ["Ga", 0.6088, 0.2002, 0.5959], ["Ga", 0.5369, 0.3984, 0.3526], ["Ga", 0.3104, 0.9754, 0.5749], ["Ga", 0.4274, 0.4057, 0.6373], ["O", 0.9285, 0.9377, 0.6672], ["O", 0.8147, 0.5525, 0.7106], ["O", 0.4316, 0.7485, 0.3605], ["Ga", 0.6242, 0.4579, 0.5444], ["O", 0.266, 0.6487, 0.4939], ["Ga", 0.4222, 0.7432, 0.8145], ["Ga", 0.0389, 0.9221, 0.6194], ["O", 0.5496, 0.8874, 0.4638], ["O", 0.9767, 0.9415, 0.7983], ["O", 0.326, 0.4445, 0.7781], ["O", 0.0062, 0.3865, 0.2374], ["Ga", 0.9523, 0.2646, 0.2907], ["O", 0.8642, 0.3412, 0.7068], ["O", 0.522, 0.6641, 0.8428], ["O", 0.9113, 0.1129, 0.7341], ["O", 0.0937, 0.7912, 0.3608], ["Ga", 0.0925, 0.0212, 0.4941], ["O", 0.908, 0.2044, 0.5208], ["O", 0.3371, 0.5017, 0.2161], ["O", 0.78, 0.2575, 0.6099], ["Ga", 0.0276, 0.7997, 0.2928], ["Ga", 0.7247, 0.5202, 0.7712], ["Ga", 0.93, 0.799, 0.8398], ["Ga", 0.2369, 0.7815, 0.4953], ["O", 0.3887, 0.2623, 0.439], ["Ga", 0.5645, 0.8441, 0.7125], ["Ga", 0.0181, 0.5319, 0.2697], ["O", 0.1059, 0.1079, 0.6188], ["O", 0.1374, 0.1839, 0.5198], ["Ga", 0.3824, 0.5057, 0.8449], ["O", 0.2928, 0.1017, 0.5361], ["O", 0.2993, 0.5991, 0.8565], ["O", 0.6225, 0.0222, 0.7002], ["O", 0.7571, 0.7509, 0.593], ["O", 0.4869, 0.6733, 0.555], ["O", 0.7672, 0.1571, 0.3045], ["Ga", 0.5296, 0.146, 0.3937], ["Ga", 0.7912, 0.9225, 0.6339], ["Ga", 0.9804, 0.2362, 0.8333], ["Ga", 0.2391, 0.2095, 0.5774], ["Ga", 0.0794, 0.295, 0.5355], ["O", 0.369, 0.2325, 0.6228], ["Ga", 0.8007, 0.8517, 0.422], ["O", 0.1938, 0.597, 0.2764], ["O", 0.2808, 0.3815, 0.601], ["O", 0.2073, 0.9611, 0.6316], ["O", 0.5915, 0.5118, 0.6057], ["O", 0.3503, 0.3604, 0.8736], ["O", 0.0239, 0.3975, 0.4508], ["Ga", 0.1321, 0.7514, 0.7981], ["O", 0.5734, 0.2876, 0.5479], ["Ga", 0.136, 0.0, 0.77], ["O", 0.3769, 0.5335, 0.3305], ["Ga", 0.5396, 0.0174, 0.4985], ["Ga", 0.0055, 0.7002, 0.7023], ["O", 0.7928, 0.8131, 0.8677], ["Ga", 0.1784, 0.4308, 0.6423], ["Ga", 0.2814, 0.1588, 0.3905], ["Ga", 0.2727, 0.1054, 0.6695], ["O", 0.8954, 0.5153, 0.4017], ["O", 0.6699, 0.7546, 0.3683], ["O", 0.5388, 0.5048, 0.4001], ["O", 0.1674, 0.9313, 0.2678], ["O", 0.405, 0.835, 0.6883], ["Ga", 0.5457, 0.7423, 0.4915], ["O", 0.4763, 0.4095, 0.5103], ["Ga", 0.7815, 0.4379, 0.3493], ["O", 0.8889, 0.8155, 0.3008], ["Ga", 0.2589, 0.3562, 0.3468], ["Ga", 0.8615, 0.9865, 0.7797], ["Ga", 0.4383, 0.2192, 0.4991], ["Ga", 0.4562, 0.5365, 0.7308], ["Ga", 0.5031, 0.6359, 0.3796], ["Ga", 0.2695, 0.689, 0.7152], ["O", 0.854, 0.7324, 0.4037], ["O", 0.5918, 0.3357, 0.7745], ["O", 0.3822, 0.9262, 0.5224], ["O", 0.8374, 0.0704, 0.8368], ["O", 0.0511, 0.7015, 0.4712], ["Ga", 0.9379, 0.4423, 0.7653], ["O", 0.184, 0.8039, 0.5609], ["O", 0.3724, 0.2962, 0.3367], ["O", 0.1075, 0.8447, 0.7459], ["O", 0.7571, 0.2182, 0.4227], ["O", 0.2069, 0.518, 0.7065], ["O", 0.6516, 0.1, 0.5468], ["Ga", 0.9939, 0.4242, 0.3848], ["O", 0.177, 0.009, 0.4365], ["O", 0.729, 0.1681, 0.7761], ["O", 0.2635, 0.3995, 0.416], ["Ga", 0.2842, 0.618, 0.3344], ["Ga", 0.7942, 0.1575, 0.707], ["O", 0.6059, 0.578, 0.7611], ["O", 0.6171, 0.3029, 0.3629], ["O", 0.3953, 0.0956, 0.7119], ["O", 0.5104, 0.1333, 0.4626], ["Ga", 0.6725, 0.0426, 0.826], ["Ga", 0.1604, 0.3728, 0.7513], ["O", 0.9104, 0.4152, 0.3209], ["Ga", 0.0265, 0.12, 0.6801], ["O", 0.0401, 0.3573, 0.5946], ["Ga", 0.8379, 0.8685, 0.5296], ["Ga", 0.9094, 0.4033, 0.5824], ["Ga", 0.8004, 0.1227, 0.577], ["O", 0.2483, 0.5968, 0.608], ["Ga", 0.2577, 0.2375, 0.8298], ["O", 0.0031, 0.3189, 0.892], ["O", 0.3596, 0.0672, 0.3688], ["Ga", 0.7706, 0.6962, 0.3399], ["Ga", 0.8616, 0.2882, 0.4753], ["O", 0.1417, 0.6922, 0.6729], ["O", 0.8419, 0.0998, 0.6447], ["O", 0.1437, 0.3457, 0.2989], ["O", 0.8185, 0.4858, 0.614], ["O", 0.9294, 0.9549, 0.4683], ["Ga", 0.4657, 0.0045, 0.6812], ["O", 0.9621, 0.1092, 0.2876], ["O", 0.1567, 0.0976, 0.7149], ["Ga", 0.1861, 0.4503, 0.2436], ["Ga", 0.3101, 0.5764, 0.5491], ["O", 0.0026, 0.9039, 0.5495], ["Ga", 0.5025, 0.2701, 0.7161], ["O", 0.1647, 0.5526, 0.3845], ["O", 0.6403, 0.1667, 0.8626], ["O", 0.7005, 0.8582, 0.7672], ["Ga", 0.7741, 0.4059, 0.6742], ["O", 0.0258, 0.5675, 0.5644], ["Ga", 0.9304, 0.5755, 0.5117], ["O", 0.2745, 0.7432, 0.7838], ["O", 0.3026, 0.8421, 0.4271], ["Ga", 0.6833, 0.2743, 0.8065], ["O", 0.0663, 0.7854, 0.8528], ["O", 0.814, 0.4354, 0.8072], ["O", 0.4535, 0.5658, 0.6614], ["O", 0.964, 0.7455, 0.6397], ["Ga", 0.8185, 0.6382, 0.6046], ["Ga", 0.4125, 0.4311, 0.4502], ["O", 0.4336, 0.3691, 0.7055], ["H", 0.8948, 0.029, 0.2758], ["H", 0.1558, 0.0015, 0.2603], ["H", 0.7001, 0.104, 0.2818], ["H", 0.3991, 0.5344, 0.243], ["H", 0.952, 0.266, 0.9195], ["H", 0.8069, 0.8935, 0.8797], ["H", 0.5598, 0.1311, 0.8794], ["H", 0.2108, 0.5607, 0.8488]]}, "definitions": "The barrier for holes is the channel's valence edge less the insulator's, and that for electrons is the insulator's conduction edge less the channel's. By our own rule, the glass's valence edge passes over one filled level for every 20 anions, which in oxides usually puts it 0.2 to 0.7 eV under the highest, and with nitrogen can put it further. Its conduction edge passes over up to as many empty levels that are spread over fewer than ten atoms.", "run_times": ["r²SCAN and HSE06 on the channel in our DFT code, 2 runs (3 to 12 atoms): 17 to 235 s each on 16 vCPUs (AMD EPYC, Intel Xeon).", "melt, quench and vibrations of the glass with PET-MAD, 6 runs (125 atoms): 2,142 to 2,286 s each on 4 vCPUs (AMD EPYC).", "r²SCAN relaxation of the glass in our DFT code, 6 runs (125 atoms): 135 to 645 s each on 16 vCPUs (AMD EPYC, Intel Xeon).", "levels of the glass in our DFT code, once with HSE06 and twice with dielectric-dependent PBE0, 6 runs (125 atoms): 434 to 827 s each on 16 vCPUs (AMD EPYC).", "melt and quench of the film with PET-MAD, 16 runs (182 atoms): 2,116 to 4,493 s each on 4 vCPUs (AMD EPYC).", "relaxation of the sheet on the film with PET-MAD and D3, 16 runs (218 atoms): 490 to 1,117 s each on 4 vCPUs (AMD EPYC).", "r²SCAN+rVV10 relaxation of the stack in our DFT code, 15 runs (218 atoms): 106 to 321 s each on 16 vCPUs (AMD EPYC, Intel Xeon).", "r²SCAN+rVV10 relaxation of the stack in our DFT code, with no result as it stopped with an error, 2 runs: 281 to 471 s each on 16 vCPUs (AMD EPYC, Intel Xeon)."]}